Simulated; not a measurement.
{"formula": "Am2BN2I", "space_group": "P2_1/m", "property": "magnetic ground state among collinear orders", "method": {"name": "r²SCAN", "program": "dft", "known_error": "On compounds of Ce, Yb and the actinides in our tests, it told rightly whether a magnet has a net moment or is an antiferromagnet in 29 of 41, and gave moments to 30 of 43 that have no magnetic order."}, "notes": ["The moments are spins alone, and a site's is that within a sphere whose radius is about 0.4 of its atom's shortest bond.", "A label such as Am1 counts that element's sites, in the structure's order.", "The values with spin–orbit coupling rest on a further run, with no atom moved and the spins started along c. All the others leave it out.", "Nearly all the compounds of Am from which the hull is built are copies of like elements' compounds, so a missing competing phase is likelier than usual.", "A partly filled 5f shell has several states in r²SCAN, and a calculation can end in one that is up to 0.1 eV per atom above the lowest, with another gap and another ranking of the magnetic orders. In our tests against measurement, r²SCAN bound trivalent americium too weakly, by about 0.8 eV for each Am atom, and tetravalent by 0.4. So it can make americium divalent where it really isn't.", "The moments on americium are the spins alone, without the orbital moment. In trivalent americium, the usual kind, the orbital moment cancels the spin, so americium may really have no moment.", "r²SCAN puts the filled 5f levels of americium too high and the empty ones too low, so the real gap may be much wider than r²SCAN's, as it was by 1.5 to 2 eV in our tests of three dioxides.", "The ground state's band edges weren't searched for again with spin–orbit coupling, so its gap with that may be too wide. The ground state's two gaps alone don't show whether spin–orbit coupling has inverted the bands.", "With spin–orbit coupling a gap in r²SCAN is usually too narrow, unless the bands are inverted, so it needn't be nearer the real one than the gap without."], "caution": "Some of these results are doubtful; see the notes after them.", "structure": {"cell": {"a": 10.271, "b": 4.051, "c": 12.985, "beta": 92.27}, "sites": [["Am", "2e", 0.0808, 0.25, 0.4026], ["Am", "2e", 0.1981, 0.25, 0.8863], ["Am", "2e", 0.6003, 0.25, 0.3248], ["Am", "2e", 0.6602, 0.25, 0.8628], ["B", "2e", 0.1619, 0.25, 0.6483], ["B", "2e", 0.5769, 0.25, 0.1002], ["N", "2e", 0.0523, 0.25, 0.5889], ["N", "2e", 0.2712, 0.25, 0.7094], ["N", "2e", 0.4727, 0.25, 0.1595], ["N", "2e", 0.688, 0.25, 0.0485], ["I", "2e", 0.0723, 0.25, 0.1415], ["I", "2e", 0.6518, 0.25, 0.5932]], "relaxed_in": "r²SCAN", "starting_structure": "a guess, made by putting other elements into another crystal's structure, with its cell estimated from like compounds, by learned potentials and a fit to DFT's volumes"}, "values": {"magnetic_order": "antiferromagnetic", "kind_of_order_is_decided_in_this_method": true, "net_moment_μB_per_formula_unit": 0.0, "site_moments_μB": {"Am1": [6.09, -6.09], "Am2": [6.08, -6.08], "Am3": [6.11, -6.11], "Am4": [6.04, -6.04], "N1": [0.05, -0.05], "N2": [0.06, -0.06], "N3": [0.04, -0.04], "N4": [0.04, -0.04]}, "with_spin_orbit": {"sizes_of_spin_moments_μB": {"Am": 5.89}}, "without_it_on_the_same_k_points": {"sizes_of_spin_moments_μB": {"Am": 6.08}}, "list_of_orders": [{"order": "the ground state's order (spins opposed in none of the Am1–Am1 pairs at 3.69 Å, none of the Am2–Am3 pairs at 4.04 Å, none of the Am3–Am4 pairs at 4.08 Å, none of the Am1–Am4 pairs at 4.88 Å, all of the Am1–Am3 pairs at 5.00 Å, none at 6.81 Å, all of the Am2–Am4 pairs at 6.85 Å, all of the Am3–Am4 pairs at 6.99 Å and none at 7.04 Å)", "energy_meV_per_magnetic_atom": -4.2}, {"order": "spins opposed in none of the Am1–Am1 pairs at 3.69 Å, none of the Am2–Am3 pairs at 4.04 Å, none of the Am3–Am4 pairs at 4.08 Å, all of the Am1–Am4 pairs at 4.88 Å, all of the Am1–Am3 pairs at 5.00 Å, all at 6.81 Å, none of the Am2–Am4 pairs at 6.85 Å, none of the Am3–Am4 pairs at 6.99 Å and none at 7.04 Å", "energy_meV_per_magnetic_atom": -0.5}, {"order": "parallel spins", "energy_meV_per_magnetic_atom": 0}, {"order": "spins opposed in none of the Am1–Am1 pairs at 3.69 Å, none of the Am2–Am3 pairs at 4.04 Å, none of the Am3–Am4 pairs at 4.08 Å, all of the Am1–Am4 pairs at 4.88 Å, none of the Am1–Am3 pairs at 5.00 Å, all at 6.81 Å, all of the Am2–Am4 pairs at 6.85 Å, all of the Am3–Am4 pairs at 6.99 Å and none at 7.04 Å", "energy_meV_per_magnetic_atom": 0.0}]}, "ground_state": {"method": "r²SCAN", "program": "dft", "energy_above_hull_meV_per_atom": 48}, "notes_on_the_results": {"notes": ["By their coarse meshes of k-points, the list's energies can be several meV off.", "Spins are parallel out to 4.88 Å, and opposed in all of the Am1–Am3 pairs at 5.00 Å and in all of the Am1–Am2 pairs at 5.05 Å. The spins form (101) layers 1.3 to 3.3 Å apart, three up and three down. The pairs that I bridges at over 140° are Am–I–Am at 6.81 Å (161°), all parallel; Am–I–Am at 6.85 Å (158 to 173°), 2/3 opposed; and Am–I–Am at 6.99 Å (173°), all opposed.", "This is the lowest state found from 54 collinear starts. The list's distances and energies, per Am, are from rougher runs with fewer k-points, on the structure relaxed from parallel spins. With the full k-points, and relaxed only where that promised a gain, this state lies 4.1 meV per Am below parallel spins. Relaxing this order promised next to no gain, so its structure is the one to which the parallel start relaxed. The list leaves out further states, from +3.3 up."]}}